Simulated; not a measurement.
{"formula": "Ni3Pt", "space_group": "P4/mmm", "property": "magnetocrystalline anisotropy and orbital moments", "method": {"name": "r²SCAN with spin–orbit coupling, in the projected form, by second variation, summed by tetrahedra", "program": "dft", "known_error": "On 20 ferromagnetic metals in our tests, given their measured structures and orders, it had the measured easy direction for 16 and the anisotropy constant within a factor of two for 10, but another order can reverse its sign. r²SCAN has no unique form for spins that can tilt. On 60 random magnets with small cells, in the DFT code but with smearing, older PAW data and coarser k-meshes, the spin–orbit part in its multicollinear form, which we trust less, differed from the projected form's by a median of 21%, and had the other sign for 6. In the projected form, second variation came within 10% of self-consistent runs for 56 of the 58 of those that had both."}, "notes": ["The anisotropy field is 2K/M, the magnetic hardness is √(K/μ₀M²), and the bound on the energy product is for a coercivity as large as that field.", "With so heavy an element, second variation can be a third off a self-consistent result.", "The anisotropy is for 0 K, and includes the dipolar energy. We haven't tested the orbital moments against measurements.", "An element's sites are numbered as they come in the structure.", "The remaining notes are on the crystal's structure and ground state.", "r²SCAN can give a metal moments that are too large, or that the real one lacks, and can choose the wrong order."], "values": {"anisotropy_constant_MJ_per_m3": 2.48, "anisotropy_energy_meV_per_magnetic_atom": 0.25, "easy_axis": "c", "direction_is_clear_of_the_k_point_error": true, "anisotropy_field_T": 9.6, "magnetic_hardness_parameter": 2.71, "bound_on_the_energy_product_kJ_per_m3": 85, "spin_magnetisation_T": 0.65, "orbital_moments_μB": {"spins along c": {"Ni1": 0.064, "Ni2": 0.047, "Pt": 0.072}, "spins along a": {"Ni1": 0.061, "Ni2": 0.029, "Pt": 0.101}}}, "measured": ["Measured on Ni0.75Pt0.25 (alloy): saturation moment per atom 0.44 μB."], "structure": {"cell": {"a": 2.628, "c": 6.896}, "sites": [["Ni", "1a", 0, 0, 0], ["Ni", "2h", 0.5, 0.5, 0.2318], ["Pt", "1b", 0, 0, 0.5]], "relaxed_in": "r²SCAN", "starting_structure": "a calculated one from the Alexandria database"}, "ground_state": {"method": "r²SCAN", "program": "dft", "energy_above_hull_meV_per_atom": 69, "magnetic_order": "ferromagnetic"}, "notes_on_the_results": {"notes": ["Spin–orbit coupling is added to the collinear state by second variation. In r²SCAN the spin moments within atomic spheres are Ni1 0.90, Ni2 0.84, Pt 0.31 μB. The magnetic atoms are taken to be those of Ni1 and Ni2.", "The easy axis is c. Spins at right angles to it, along a, cost 0.246 meV per magnetic atom more, so K = 2.48 MJ/m³, to within about 0.19 from the k-points and how they are summed.", "In meV per magnetic atom, the energy along a less that along c is made of +0.215 from spin–orbit coupling in second variation with smearing, +0.033 from removing the smearing and −0.002 from the dipolar fields between the atoms (without a sample's shape). Half the change in each element's spin–orbit energy is Ni +0.047, Pt +0.347. That splits what two elements cause together equally between them, and would add up to the first part if second order were exact. Here the shares add up to +0.395, which is far from it, so they are at best a rough guide to which element causes the anisotropy.", "Orbital moments are means over a site's atoms, projected on orthogonalised (Löwdin) atomic orbitals, in second variation, and positive where parallel to the atom's spin.", "The dipolar part is summed over the spin density of the run without spin–orbit coupling. It leaves out each atom's field on itself, taking an atom to be all the points that lie nearest to it.", "In its projected form, r²SCAN sees the spin density only along the direction that is being tested, so a tilt of the spins away from that direction has no exchange field.", "By the DFT code's own check, second variation's spin–orbit part may be off even in sign, through terms of higher order in the coupling or too coarse a k-mesh.", "The finest k-mesh has 27,000 points. The directions' energies are summed on it by tetrahedra, which have no smearing but converge more slowly with the k-mesh. The density, the spin and orbital moments and the elements' shares have a Gaussian smearing of 0.1 eV. The PAW data and the cutoff, of 627 eV, are the defaults of the DFT code.", "The remaining notes are on the crystal's structure and ground state.", "The crystal lies 69 meV per atom above another structure of this formula, one from the Materials Project in space group Pm-3m."]}, "run_times": {"this_property": ["r²SCAN single point (4 atoms, 1,000 k-points, spin-polarised): 10 s on 4 vCPUs (Intel Xeon).", "NumPy and SciPy, dipolar sum over the spin density: 1 s on 4 vCPUs (Intel Xeon).", "r²SCAN single point with force-theorem magnetic anisotropy, continued from the converged state, 2 runs (4 atoms, 1,000 k-points, spin-polarised): 64 s (8,000-point k-mesh for the non-self-consistent bands) and 2.3 min (27,000-point k-mesh for the non-self-consistent bands) on 4 vCPUs (Intel Xeon).", "Together these used 14 vCPU-minutes."]}}